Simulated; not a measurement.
{"formula": "Ge2Nb2O7", "space_group": "P2_1", "property": "Bader charges", "method": {"name": "r²SCAN, with Bader's analysis of the density", "program": "our DFT code", "known_error": "In our tests on over 100 crystals, our DFT code's and VASP's mean charges of an element differed by 0.01 e in the median, and by about 0.3 e at most, in perchlorates, where our DFT code's match a calculation with all the electrons."}, "notes": ["Sites are numbered by element in the order of the structure's list, and are given only where an element's atoms differ by 0.05 e or more.", "A Bader charge is not an oxidation state: in a salt it's usually smaller, and in an alloy it also counts how the atoms share the space.", "Our own script averages the atoms' charges, and gives any maximum of the density on a bond between two like atoms of a non-metal or metalloid to those atoms.", "The remaining notes are on the crystal's structure and ground state.", "The gap in r²SCAN is typically 20 to 30% too narrow, by our tests."], "structure": {"cell": {"a": 7.908, "b": 5.698, "c": 13.452, "beta": 95.82}, "sites": [["Ge", "2a", 0.0774, 0, 0.0715], ["Ge", "2a", 0.1923, 0.6102, 0.3586], ["Ge", "2a", 0.3247, 0.1286, 0.5958], ["Ge", "2a", 0.3538, 0.5101, 0.9293], ["Nb", "2a", 0.0302, 0.5525, 0.6111], ["Nb", "2a", 0.088, 0.0291, 0.8146], ["Nb", "2a", 0.4249, 0.5402, 0.1739], ["Nb", "2a", 0.4659, 0.0509, 0.3753], ["O", "2a", 0.0007, 0.2704, 0.487], ["O", "2a", 0.0365, 0.7366, 0.7253], ["O", "2a", 0.0373, 0.2161, 0.6887], ["O", "2a", 0.0429, 0.8585, 0.9389], ["O", "2a", 0.117, 0.3212, 0.8929], ["O", "2a", 0.1957, 0.5865, 0.21], ["O", "2a", 0.2236, 0.9557, 0.3818], ["O", "2a", 0.276, 0.4787, 0.6078], ["O", "2a", 0.3141, 0.9937, 0.8087], ["O", "2a", 0.3675, 0.3721, 0.0581], ["O", "2a", 0.4493, 0.2485, 0.2711], ["O", "2a", 0.4638, 0.2357, 0.4909], ["O", "2a", 0.4762, 0.8125, 0.1086], ["O", "2a", 0.4804, 0.725, 0.3167]], "relaxed_in": "r²SCAN", "starting_structure": "a calculated one from the Alexandria database"}, "values": {"mean_charges_e": {"Ge": 1.39, "Nb": 2.84, "O": -1.21}, "charges_of_unlike_sites_e": {"O1": -1.13, "O2": -1.16, "O3": -1.27, "O4": -1.25, "O5": -1.25, "O6": -1.26, "O7": -1.26, "O8": -1.25, "O9": -1.13, "O10": -1.16, "O11": -1.12, "O12": -1.22, "O13": -1.17, "O14": -1.3}, "mean_basin_volumes_Å3": {"Ge": 16.9, "Nb": 9.5, "O": 14.0}}, "ground_state": {"method": "r²SCAN", "program": "our DFT code", "energy_above_hull_meV_per_atom": 125, "magnetic_order": "none"}, "run_times": {"this_property": ["Our DFT code, r²SCAN single point with Bader charges (44 atoms, 80 k-points): 53 s on 16 vCPUs (AMD EPYC)."]}}